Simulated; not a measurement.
{"formula": "RbPdIO6", "space_group": "P312", "property": "effective masses", "method": {"name": "r²SCAN without spin–orbit coupling or phonons, as the bare bands' conductivity masses, averaged over each edge's carriers at 300 K", "program": "The DFT code and BoltzTraP2 26.3.1"}, "notes": ["A carrier's mass is the harmonic mean over directions.", "The distance to the next band is the least at one k-point, among the states within 0.1 eV of the edge.", "Spin–orbit coupling on its heavy atoms can change the masses markedly.", "Coordinates of k are in the reciprocal axes of the conventional cell.", "The remaining notes are on the crystal's structure and ground state.", "In our tests on compounds of Rh, Ir, Pd, Pt or Au with oxygen or a halogen, the gap in r²SCAN was typically 30 to 50% narrower than HSE06's, which may itself be too wide."], "caution": "Some of these results are doubtful; see the notes after them.", "structure": {"cell": {"a": 5.154, "c": 6.42}, "sites": [["Rb", "1a", 0, 0, 0], ["Pd", "1d", "1/3", "2/3", 0.5], ["I", "1f", "2/3", "1/3", 0.5], ["O", "6l", 0.3787, 0.0153, 0.6673]], "relaxed_in": "r²SCAN", "starting_structure": "a calculated one from the Open Quantum Materials Database"}, "values": {"electron_mass_mₑ": 3.5, "electron_masses_by_direction_mₑ": {"in the ab plane": 2.4, "along c": 41}, "electron_density_of_states_mass_mₑ": 6.5, "effective_density_of_conduction_states_at_300_K_per_cm3": 4.1e+20, "conduction_bottom_at": "near k = (0.66, −0.33, 0.01)", "distance_to_the_next_conduction_band_eV": 0.42, "hole_mass_mₑ": 6.7, "hole_masses_by_direction_mₑ": {"in the ab plane": 4.7, "along c": 45}, "hole_density_of_states_mass_mₑ": 9.9, "effective_density_of_valence_states_at_300_K_per_cm3": 7.8e+20, "valence_top_at": "near k = (0.66, −0.33, 0.01)", "distance_to_the_next_valence_band_eV": 0.23}, "ground_state": {"method": "r²SCAN", "program": "dft", "energy_above_hull_meV_per_atom": 0, "magnetic_order": "none"}, "notes_on_the_results": {"on_the_method": {"known_error": "We have no test on bands as narrow as its electrons' and holes', whose masses depend strongly on the functional, and whose real carriers often hop as small polarons."}}, "run_times": {"this_property": ["r²SCAN single point with band energies, 3 runs (9 atoms, 81 k-points): from 9 s (bands at 2 k-points) to 16 s (bands at 55 k-points) on 4 vCPUs (Intel Xeon), summing to 36 s.", "r²SCAN single point with band energies, 3 runs (9 atoms, 81 k-points): from 14 s (bands at 197 k-points) to 21 s (bands at 320 k-points) on 16 vCPUs (Intel Xeon), summing to 51 s.", "BoltzTraP2, band interpolation and Boltzmann transport (9 atoms, 4 bands, 239 irreducible k-points): 9 s on 4 vCPUs (AMD EPYC).", "Together these used 17 vCPU-minutes."]}}